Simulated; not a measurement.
{"formula": "Cu2Au2Sn", "space_group": "P4/mbm", "property": "band gap", "method": {"name": "HSE06, without phonons or spin–orbit coupling", "program": "dft", "known_error": "In our tests HSE06 closed several narrow gaps, of up to 0.3 eV, and an optical one of 0.75 eV. A zero can also be false where the real crystal has a lower symmetry."}, "structure": {"cell": {"a": 6.963, "c": 3.384}, "sites": [["Cu", "4g", 0.1342, 0.6342, 0], ["Au", "4h", 0.342, 0.842, 0.5], ["Sn", "2a", 0, 0, 0]], "relaxed_in": "r²SCAN", "starting_structure": "a calculated one from the Alexandria database"}, "values": {"band_gap_eV": 0.0, "band_gap_with_spin_orbit_eV": null}, "ground_state": {"method": "r²SCAN", "program": "dft", "energy_above_hull_meV_per_atom": 89, "band_gap_eV": 0.0, "band_gap_with_spin_orbit_eV": 0.0, "magnetic_order": "none"}, "notes_on_the_results": {"notes": ["HSE06 with spin–orbit coupling wasn't run, since so plain a metal would have no gap with it either."]}, "run_times": {"this_property": ["HSE06 single point with band energies (10 atoms, 108 k-points, bands at 7 k-points): 35 s on 16 vCPUs (Intel Xeon)."]}}